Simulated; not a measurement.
{"formula": "Sc5Mg4Au", "space_group": "P4/mmm", "property": "orbital make-up of the electronic states", "method": {"name": "r²SCAN, with Löwdin's projections of the states", "program": "our DFT code", "known_error": "In our tests on 61 crystals, our DFT code and VASP agreed within 0.05 eV on a centre and 1 point on a share nine times in ten, but another choice of orbitals often changes a share by 10 to 60% of itself, and typically moves a centre by 0.1 eV, or by 0.3 for an early metal's d and 0.7 for a metal's p."}, "notes": ["Our DFT code projects the states on free atoms' orbitals, made orthogonal by Löwdin's method, and our own script averages over energy, so counts and shares are approximate.", "A shell's centre is the mean energy of the middle 80% of its filled states, over all its element's atoms, and its marks are the means around their 10% and 90% points. Its count includes its share of the bonds, so a formally empty shell has one too.", "Energies are from the Fermi level, and states are counted down to −12 eV, or −17 for Sc 3d. A shell may have gaps between its marks, so its centre is a mean and needn't be a level. Weight in a distant band can pull a mark far out, and the centre too.", "Densities of states are of both spins, and are converged to about 5%, except beside narrow peaks and in dips. Those at the Fermi level are averaged over about 0.1 eV, so beside a steep edge they take in its tail.", "The rest of the states lies in shells that aren't named, such as most elements' outer s, or in no orbital, as between the atoms. Most metals' empty p shells aren't projected on, so their neighbours' counts and shares take in part of that weight.", "The d shell of Sc is wide enough to take in part of the neighbours' states, so its weight in the filled states and at the Fermi level can be too high.", "These states are calculated without spin–orbit coupling, which would split Au 5d."], "caution": "The crystal's structure or ground state is in some doubt; see the notes after the results.", "values": {"filled_shells": {"Sc 3d": {"electrons_per_atom": 2.0, "centre_eV": -1.08, "lower_mark_eV": -3.5, "upper_mark_eV": -0.1}, "Au 5d": {"electrons_per_atom": 9.6, "centre_eV": -5.2, "lower_mark_eV": -5.7, "upper_mark_eV": -4.3}}, "states_at_the_fermi_level_per_eV_per_atom": 0.76, "mean_states_per_eV_per_atom_in_ranges_from_the_fermi_level": {"−1.5 to 0 eV": 0.77, "−0.3 to 0 eV": 0.98, "0 to 0.3 eV": 0.78, "0 to 1.5 eV": 1.02}, "shares_at_the_fermi_level_percent": {"Sc 3d": 74, "Au 5d": 1, "the rest": 25}, "states_at_the_fermi_level_per_eV_per_atom_of_its_element": {"Sc 3d": 1.12, "Au 5d": 0.076}}, "structure": {"cell": {"a": 3.53, "c": 17.897}, "sites": [["Sc", "1a", 0, 0, 0], ["Sc", "2g", 0, 0, 0.2075], ["Sc", "2g", 0, 0, 0.4123], ["Mg", "2h", 0.5, 0.5, 0.1036], ["Mg", "2h", 0.5, 0.5, 0.3082], ["Au", "1d", 0.5, 0.5, 0.5]], "relaxed_in": "r²SCAN", "starting_structure": "a calculated one from the Alexandria database"}, "ground_state": {"method": "r²SCAN", "program": "our DFT code", "energy_above_hull_meV_per_atom": 32, "magnetic_order": "ferrimagnetic", "kind_of_order_is_decided_in_this_method": false}, "notes_on_the_results": {"notes": ["Within 1.5 eV of the Fermi level the density of states, per eV and atom and averaged over about 0.1 eV, is highest (1.38) at +1.30 eV. Within 1.5 eV of the Fermi level it is lowest (0.43) at the lower end of that range.", "The remaining notes are on the crystal's structure and ground state.", "The magnetic order is undecided, since the lowest states are too close to rank with confidence. DFT often gives a metal weak moments that the real one lacks, so this one's may not be real."]}, "run_times": {"this_property": ["Our DFT code, r²SCAN single point with density of states (10 atoms, 300 k-points, 1,444-point k-mesh for the density of states, spin-polarised): 42 s on 16 vCPUs (AMD EPYC)."]}}